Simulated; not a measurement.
{"formula": "VPd9Bi2", "space_group": "P4/mmm", "property": "electric field gradients and quadrupole couplings", "method": {"name": "r²SCAN", "program": "our DFT code", "known_error": "In our tests on 74 crystals, none a known magnet or with a U, 83 quadrupole couplings lay typically 10% from the measured ones, but small ones can be far off, and in four salts with nearly degenerate d orbitals Fe's Mössbauer splittings were mostly 1.6 to 3 times too large."}, "notes": ["The gradients are for atoms at rest. Vzz is the tensor's principal value of largest size. A coupling is the size of eQVzz/h, for the isotope's tabulated quadrupole moment Q (Stone, IAEA, INDC(NDS)-0833, 2021, and for Bi arXiv:2503.19488). A site's number counts its element's sites in the structure's order. The gradients are calculated with harder PAW data than usual, which can change the gradients at elements other than Bi by about a tenth.", "Spin–orbit coupling is left out, which can move the gradients at and beside Bi. In our tests it moved some heavy elements' by next to nothing, and Bi's in Bi₂Se₃ by over half.", "The gradients are those of the magnetic state, whose order, uneven filling of the orbitals or slight distortion can give a site a gradient or an asymmetry that the structure's symmetry forbids. Where it makes a site's atoms differ, the largest is given. An NQR line leaves out the hyperfine field of that order, which would split it.", "The remaining notes are on the crystal's structure and ground state.", "r²SCAN can give a metal moments that are too large, or that the real one lacks, and can choose the wrong order."], "caution": "Some of these results are doubtful; see the notes after them.", "values": {"sites": {"V": {"Vzz_1e21_V_per_m2": -2.25, "asymmetry": 0.0, "isotope": "51V", "quadrupole_coupling_size_MHz": 2.83, "highest_NQR_line_MHz": 0.606}, "Pd1": {"Vzz_1e21_V_per_m2": -5.38, "asymmetry": 0.0, "isotope": "105Pd", "quadrupole_coupling_size_MHz": 85.8, "highest_NQR_line_MHz": 25.8}, "Pd2": {"Vzz_1e21_V_per_m2": -8.38, "asymmetry": 0.2, "isotope": "105Pd", "quadrupole_coupling_size_MHz": 134, "highest_NQR_line_MHz": 39.8}, "Pd3": {"Vzz_1e21_V_per_m2": -8.78, "asymmetry": 0.0, "isotope": "105Pd", "quadrupole_coupling_size_MHz": 140, "highest_NQR_line_MHz": 42.1}, "Pd4": {"Vzz_1e21_V_per_m2": -7.6, "asymmetry": 0.28, "isotope": "105Pd", "quadrupole_coupling_size_MHz": 121, "highest_NQR_line_MHz": 35.8}, "Bi": {"Vzz_1e21_V_per_m2": 4.32, "asymmetry": 0.0, "Vzz_axis": "along c", "isotope": "209Bi", "quadrupole_coupling_size_MHz": 44.1, "highest_NQR_line_MHz": 7.35}}}, "structure": {"cell": {"a": 4.031, "c": 12.088}, "sites": [["V", "1a", 0, 0, 0], ["Pd", "1c", 0.5, 0.5, 0], ["Pd", "2e", 0, 0.5, 0.5], ["Pd", "2h", 0.5, 0.5, 0.3289], ["Pd", "4i", 0, 0.5, 0.1526], ["Bi", "2g", 0, 0, 0.3257]], "relaxed_in": "r²SCAN", "starting_structure": "a calculated one from the Alexandria database"}, "ground_state": {"method": "r²SCAN", "program": "our DFT code", "energy_above_hull_meV_per_atom": 18, "magnetic_order": "antiferromagnetic"}, "notes_on_the_results": {"notes": ["By Löwdin's projections, Bi's p orbital along the axis of Vzz holds 1.02 electrons, and the two across it 1.02 each on average. These counts move charge from anions to cations, so they compare only between sites with like neighbours, and to about 0.03 electron. In our tests an imbalance of under 0.2 electron followed the gradient poorly.", "The gradient at Pd1, Pd2, Pd3 and Pd4 is what is left of large parts that cancel. In our repeats of gradients over 0.3 × 10²¹ V/m² that passed our other checks, our DFT code's and VASP's sizes differed by over a quarter at 3 of 36 sites of Pd and 12 of 55 of Pt.", "At V, Pd1, Pd2, Pd3 and Pd4, a coarser mesh of k-points may change the gradient by up to a quarter, or by 0.04 × 10²¹ V/m² where it is small."]}, "run_times": {"this_property": ["Our DFT code, r²SCAN single point with electric field gradients, 2 runs (24 atoms, spin-polarised, 800 eV cutoff): 85 s (243 k-points) and 5.7 min (512 k-points) on 16 vCPUs.", "Our DFT code, r²SCAN single point (24 atoms, 243 k-points, spin-polarised): 2.6 min on 16 vCPUs (Intel Xeon).", "Together these used 2.6 vCPU-hours."]}}